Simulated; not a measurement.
{"title": "H* + H* → H₂(g), at the two atoms of one dimer (Ge–H and Si–H) on Ge(001)-2×1", "sort": "recombinative desorption", "process": "epitaxy on Ge from the vapour, or its doping, pretreatment or contamination", "equation": "H* + H* → H₂(g)", "surface": "Ge(001)-2×1: rows of dimers, eight to a cell. It is clean but for the reacting site. The site is the two atoms of one dimer (Ge and Si), which each bear H. In the equation, * marks a group on the surface.", "series": [{"series": "recombinative desorption, as the site's atoms change (reaction: H* + H* → H₂(g); crystal: Ge; face: (001)-2×1; cover of the other sites: none; site: the two atoms of one dimer)", "what_changes": "the site's atoms", "here": "at the two atoms of one dimer (Ge–H and Si–H)"}, {"series": "recombinative desorption, as the reaction changes (crystal: Ge; face: (001)-2×1; cover of the other sites: none; site: the two atoms of one dimer; site's atoms: Ge and Si)", "what_changes": "the reaction", "here": "H* + H* → H₂(g), at the two atoms of one dimer (Ge–H and Si–H)"}, {"series": "recombinative desorption, as the cover of the other sites changes (reaction: H* + H* → H₂(g); crystal: Ge; face: (001)-2×1; at the two atoms of one dimer (Ge–H and Si–H))", "what_changes": "the cover of the other sites", "here": "none"}, {"series": "recombinative desorption, as the site changes (reaction: H* + H* → H₂(g); crystal: Ge; face: (001)-2×1; cover of the other sites: none; site's atoms: Ge and Si)", "what_changes": "the site", "here": "at the two atoms of one dimer (Ge–H and Si–H)"}], "method": {"slab": "The slab has 7 atomic layers, and was built at the bulk's r²SCAN+rVV10 lattice constants. Its lowest two layers are held, as is the underside's ending of H. The top's reconstruction and cover were chosen, and weren't tested against others. For this record DFT relaxed all but the 64 held atoms of the slab's 146 (Ge₁₁₁SiH₃₄), in a periodic cell of 16.00 by 16.00 Å at 90° (2.56 nm²) that is 25 Å high.", "dft": "Plane-wave PAW DFT in our DFT code, with a cutoff of 510 eV (around which the plane waves fade out), the single k-point (0.25, 0.25), Gaussian smearing of 0.02 eV and a dipole correction. Each gas is one molecule in a box, at the same cutoff. Structures were converged on r²SCAN+rVV10's own forces, to 0.03 eV/Å unless a doubt says otherwise, by our optimiser, in which a learned potential only chooses the next point. Each energy is then a single point with a search for lower electronic states, magnetic ones included. The values in HSE06-D3(BJ), rev-vdW-DF2 and RPBE are such single points on r²SCAN+rVV10's structures, and not those methods' own minima or saddles. RPBE has no dispersion term, so can put a state that dispersion binds, as it does a large adsorbed molecule, far too high.", "search": "Paths were searched with the potential PET-MAD (PET-MAD-S 1.6, learned from r²SCAN without spin), with D3(BJ) added. From 3 choices of reacting atoms it relaxed 189 poses with the bonds half made, tried to climb from 3 of them to saddles, and drove the bonds from 20 other starts, and found 23 paths, repeats included. A first search's saddle tilted like both neighbouring dimers, and lay higher, so this path is from a second, with the bare dimers tilted the other way. One of the lowest paths was then tried in DFT. Each saddle has a negative curvature in DFT, and was followed down on both sides. A lower path, or another reaction altogether, may exist.", "zero_point_terms": "They are harmonic, from the vibrations of 8 atoms at and around the reacting bonds, with all the others held. Each is for r²SCAN+rVV10's own states, and needn't suit a method whose value is between others."}, "known_errors": ["This sort of step missed our check against measurements. Against 6 measured barriers to the desorption of H₂ from Si, Ge and diamond, and of HCl and HBr from Ge, with zero-point terms added and the lowest of our mechanisms for each, r²SCAN+rVV10 was off by 0.33 eV on average (15% of their mean size), and too high in 4. On the same structures the error was 0.34 eV (15%) in HSE06-D3(BJ), 0.43 eV (19%) in rev-vdW-DF2, 0.49 eV (21%) in RPBE. Of 8 differences over 0.3 eV between those cases, r²SCAN+rVV10 had the right sign in 8, and was off by 0.63 eV (39%) on average. Most of the references rest on desorption peaks with an assumed prefactor, and are uncertain by about 15%. The largest misses, on diamond, are each for one mechanism. ", "In 94 random steps of this kind, a second search with two to four times the tries found a path more than 0.1 eV lower, or one with no barrier, in 6, where barriers averaged 1.0 eV. Six slower ones hadn't ended, and neither search can find a mechanism that wasn't among its routes.", "On our structures, mostly of non-metals, VASP's single points repeated 133 of r²SCAN+rVV10's barriers to 0.008 eV on average (1% of their mean size), and 159 reaction energies to 0.012 eV (1%). A finer k-mesh moved such values by under 0.01 eV on average (under 1%), and by 0.17 eV at most.", "Energies are electronic ones, extrapolated to no smearing, with no zero-point, thermal or entropy terms and no spin–orbit coupling. They hold for this slab and coverage, and the slab's size wasn't varied for this case."], "doubts": ["Some of these results are doubtful; see the notes after them."], "reacting_bonds": {"site_and_mechanism": "the two groups join and leave", "bonds_to_form": ["H145–H146"], "bonds_to_break": ["Ge11–H145", "Si12–H146"], "pairs_that_the_search_drew_together": ["Si12–H145"]}, "outcome": "One saddle was found on the path.", "values": [{"quantity": "barrier", "definition": "The energy of the saddle less that of the surface before the step. The path itself starts 0.77 eV above the latter, and no barrier between those two was calculated.", "eV": {"r²SCAN+rVV10": 2.01, "HSE06-D3(BJ)": 2.0, "rev-vdW-DF2": 1.76, "RPBE": 1.78}, "agreement": "The slab's 3 methods with dispersion span 0.25 eV, or 12% of r²SCAN+rVV10's value.", "zero_point_term_to_add_eV": {"r²SCAN+rVV10": -0.1}}, {"quantity": "reverse barrier", "definition": "The energy of the saddle less that of the path's end.", "eV": {"r²SCAN+rVV10": 0.49, "HSE06-D3(BJ)": 0.56, "rev-vdW-DF2": 0.63, "RPBE": 0.7}, "agreement": "The slab's 3 methods with dispersion span 0.14 eV, or 29% of r²SCAN+rVV10's value.", "zero_point_term_to_add_eV": {"r²SCAN+rVV10": 0.0}}, {"quantity": "reaction energy", "definition": "The energy of the products apart less that of the surface before the step. It's negative where the step releases energy. The surface after is the lowest of 3 relaxed forms.", "eV": {"r²SCAN+rVV10": 1.58, "HSE06-D3(BJ)": 1.53, "rev-vdW-DF2": 1.19, "RPBE": 1.06}, "agreement": "The slab's 3 methods with dispersion agree on the sign, and span 0.39 eV, or 25% of r²SCAN+rVV10's value. RPBE, without dispersion, has the same sign as r²SCAN+rVV10.", "zero_point_term_to_add_eV": {"r²SCAN+rVV10": -0.15}}, {"quantity": "reaction energy before anything leaves", "definition": "The energy of the path's end less that of the surface before the step.", "eV": {"r²SCAN+rVV10": 1.52, "HSE06-D3(BJ)": 1.44, "rev-vdW-DF2": 1.13, "RPBE": 1.09}, "agreement": "The slab's 3 methods with dispersion agree on the sign, and span 0.39 eV, or 26% of r²SCAN+rVV10's value. RPBE, without dispersion, has the same sign as r²SCAN+rVV10.", "zero_point_term_to_add_eV": {"r²SCAN+rVV10": -0.1}}, {"quantity": "desorption energy of what leaves", "definition": "The energy of the products apart less that of the path's end. It includes the surface's relaxation afterwards, and no barrier to it was searched for.", "eV": {"r²SCAN+rVV10": 0.05, "HSE06-D3(BJ)": 0.09, "rev-vdW-DF2": 0.05, "RPBE": -0.03}, "agreement": "The slab's 3 methods with dispersion agree on the sign, and span 0.04 eV.", "zero_point_term_to_add_eV": {"r²SCAN+rVV10": -0.05}}], "rate_constants": {"about": "log₁₀ of rates in s⁻¹ over one saddle at one site, by harmonic transition-state theory. Each takes its method's energies, and r²SCAN+rVV10's quantum vibrations of the atoms that the zero-point terms cover, with those under 50 cm⁻¹ raised to that. The spread is that of the methods with dispersion. It isn't the whole error, since tunnelling, other paths, anharmonic motion and the other atoms' entropy are left out. None is given where a barrier is too low for the theory, or from a molecule that the method binds by under 3kT. They haven't been checked against measurements, and aren't rates of growth or etching.", "tables": [{"of": "From the surface before the step over the saddle.", "rates": [{"celsius": 300, "log10_per_second": {"r²SCAN+rVV10": -3.5, "HSE06-D3(BJ)": -3.4, "rev-vdW-DF2": -1.3, "RPBE": -1.5}, "spread_in_decades": 2.2}, {"celsius": 400, "log10_per_second": {"r²SCAN+rVV10": -0.9, "HSE06-D3(BJ)": -0.9, "rev-vdW-DF2": 0.9, "RPBE": 0.8}, "spread_in_decades": 1.8}, {"celsius": 500, "log10_per_second": {"r²SCAN+rVV10": 1.0, "HSE06-D3(BJ)": 1.0, "rev-vdW-DF2": 2.6, "RPBE": 2.4}, "spread_in_decades": 1.6}]}]}, "states": {"about": "All of these are r²SCAN+rVV10's, unless a key names another method. An atom's number is its place in the cell, and a bonded neighbour is any atom within about 1.3 times the sum of the covalent radii, which at a saddle can be a mere contact. Energies count from the surface before the step, with any arriving gas far away. An imaginary wavenumber is from DFT's curvature along a direction that the optimiser's model gave, so its size is a lower limit. Stiff vibrations are the harmonic ones above 1300 cm⁻¹, of the atoms around the reacting bonds alone. Bader's charges are left out where their basins were doubtful, and on a slab with covalent bonds between like atoms, where their signs can mislead. Löwdin's are on another scale, and are too positive by the electrons that their orbitals miss, as their mean shows. A slab's gap and edges are those of the whole thin slab at its k-points, surface states and underside included, so they aren't the material's own. Those points omit Γ, so they can overstate even the slab's gap, and serve only to compare states. Where a molecule has no bound empty level, its LUMO is a state of its box. The dipole is the whole cell's, and is positive where its positive end is on top.", "in_order": [{"state": "the surface before the step", "is": "a minimum", "energy_eV": 0.0, "lengths_Å": {"H145–H146": 3.48, "Ge11–H145": 1.54, "Si12–H146": 1.49, "Si12–H145": 3.36}, "stiff_vibrations_per_cm": [2059, 2153], "bonded_neighbours_Å": {"Ge11": "H145 1.54, Si12 2.45, Ge23 2.46, Ge27 2.46", "Si12": "H146 1.49, Ge28 2.41, Ge24 2.41, Ge11 2.45", "H145": "Ge11 1.54", "H146": "Si12 1.49"}, "loewdin_charges_e": {"Ge11": 0.1, "Si12": 0.21, "H145": -0.01, "H146": -0.04, "mean of all atoms": 0.03}, "gap_eV": {"r²SCAN+rVV10": 0.74, "HSE06-D3(BJ)": 1.1}, "band_edges_from_the_vacuum_eV": {"r²SCAN+rVV10": {"highest_filled": -5.12, "lowest_empty": -4.37}, "HSE06-D3(BJ)": {"highest_filled": -5.22, "lowest_empty": -4.12}}, "dipole_e_Å": -0.07}, {"state": "the path's start", "is": "a minimum", "energy_eV": 0.77, "lengths_Å": {"H145–H146": 2.34, "Ge11–H145": 1.82, "Si12–H146": 1.49, "Si12–H145": 1.6}, "other_bonds_since_the_reactants": "Ge11–Si12 parted"}, {"state": "the saddle", "is": "a saddle", "energy_eV": 2.01, "lengths_Å": {"H145–H146": 1.06, "Ge11–H145": 2.06, "Si12–H146": 1.63, "Si12–H145": 1.67}, "angles_deg": {"Ge11–H145–H146": 159, "Si12–H146–H145": 73}, "imaginary_wavenumber_per_cm": 954, "stiff_vibrations_per_cm": [1501, 1772], "bonded_neighbours_Å": {"Ge11": "Ge23 2.53, Ge27 2.53, Si12 2.64", "Si12": "H146 1.63, H145 1.67, Ge28 2.41, Ge24 2.41, Ge11 2.64", "H145": "Si12 1.67", "H146": "Si12 1.63"}, "loewdin_charges_e": {"Ge11": -0.13, "Si12": 0.22, "H145": 0.14, "H146": 0.05, "mean of all atoms": 0.03}, "gap_eV": {"r²SCAN+rVV10": 0.77, "HSE06-D3(BJ)": 1.12}, "dipole_e_Å": -0.04}, {"state": "the path's end", "is": "a minimum", "energy_eV": 1.52, "lengths_Å": {"H145–H146": 0.75, "Ge11–H145": 3.77, "Si12–H146": 3.04, "Si12–H145": 3.01}, "stiff_vibrations_per_cm": [4366], "bonded_neighbours_Å": {"Ge11": "Si12 2.46, Ge27 2.53, Ge23 2.53", "Si12": "Ge28 2.38, Ge24 2.38, Ge11 2.46", "H145": "H146 0.75", "H146": "H145 0.75"}, "loewdin_charges_e": {"Ge11": -0.12, "Si12": 0.28, "H145": 0.04, "H146": 0.04, "mean of all atoms": 0.03}, "gap_eV": {"r²SCAN+rVV10": 0.71, "HSE06-D3(BJ)": 1.06}, "dipole_e_Å": -0.09}, {"state": "the surface after the step", "is": "a minimum", "bonded_neighbours_Å": {"Ge11": "Si12 2.46, Ge23 2.53, Ge27 2.53", "Si12": "Ge28 2.38, Ge24 2.38, Ge11 2.46"}, "loewdin_charges_e": {"Ge11": -0.12, "Si12": 0.27, "mean of all atoms": 0.03}, "gap_eV": {"r²SCAN+rVV10": 0.7, "HSE06-D3(BJ)": 1.05}, "band_edges_from_the_vacuum_eV": {"r²SCAN+rVV10": {"highest_filled": -5.14, "lowest_empty": -4.44}, "HSE06-D3(BJ)": {"highest_filled": -5.23, "lowest_empty": -4.18}}, "dipole_e_Å": -0.11}, {"state": "the leaving gas", "is": "a molecule of H₂", "lengths_Å": {"H145–H146": 0.74}, "stiff_vibrations_per_cm": [4432], "bonded_neighbours_Å": {"H145": "H146 0.74", "H146": "H145 0.74"}, "loewdin_charges_e": {"H145": 0.04, "H146": 0.04, "mean of all atoms": 0.04}, "homo_lumo_gap_eV": {"r²SCAN+rVV10": 10.91, "HSE06-D3(BJ)": 11.49}}]}, "structures": {"about": "Positions in Å of the reacting groups and the atoms that hold them, with the vacuum along +z. The slab is periodic in its plane, so two bonded atoms may be printed a cell apart. The minima and saddles are r²SCAN+rVV10's.", "the path's start": "Ge11 8.32 8.00 15.76; Si12 11.69 8.00 15.24; Ge23 8.09 6.11 14.10; Ge24 11.92 5.90 14.11; Ge27 8.09 9.89 14.10; Ge28 11.92 10.10 14.11; H145 10.14 8.00 15.64; H146 12.26 8.00 16.63", "the saddle": "Ge11 8.68 8.00 15.69; Si12 11.21 8.00 14.96; Ge23 8.13 6.11 14.10; Ge24 11.88 5.85 14.09; Ge27 8.13 9.89 14.10; Ge28 11.88 10.15 14.09; H145 10.57 8.00 16.50; H146 11.63 8.00 16.53", "the path's end": "Ge11 8.70 8.00 15.71; Si12 11.00 8.00 14.83; Ge23 8.10 6.13 14.12; Ge24 11.91 5.91 14.13; Ge27 8.10 9.87 14.12; Ge28 11.91 10.09 14.13; H145 11.90 8.01 17.70; H146 12.59 8.02 17.42"}, "notes_on_the_results": {"doubts": ["As relaxed, the path's start differs from the surface as it was built and described: it has gained 1 Si–H bond and has lost 1 Ge–Si bond.", "The path's start lies 0.77 eV above the surface before the step. No path up to it was converged, so a higher saddle may lie there.", "By the path's start, Ge11–Si12 parted too. The equation doesn't show that, and the energies include it."]}, "run_times": ["relaxations with the learned potential PET-MAD and D3(BJ) (146 atoms): 22 s on 8 vCPUs (AMD EPYC).", "r²SCAN+rVV10 relaxation in our DFT code, with the learned potential PET-MAD choosing the steps, 9 runs (144 to 146 atoms): 72 to 441 s each on 16 vCPUs (AMD EPYC, Intel Xeon, Intel Xeon 6975P-C).", "r²SCAN+rVV10 single point in our DFT code, with a search for lower electronic states, 17 runs (144 to 146 atoms): 195 to 1,162 s each on 16 vCPUs (AMD EPYC, AMD EPYC 9755, Intel Xeon, Intel Xeon Platinum 8375C).", "search for the step's paths with the learned potential PET-MAD and D3(BJ), 2 runs (146 atoms): 1,425 to 1,478 s each on 16 vCPUs (AMD EPYC).", "r²SCAN+rVV10 search for saddles and their ends in our DFT code, with the learned potential PET-MAD choosing the steps, 2 runs (146 atoms): 1,925 to 5,774 s each on 16 vCPUs (AMD EPYC, Intel Xeon).", "r²SCAN+rVV10 relaxation of a molecule in our DFT code, with the learned potential PET-MAD choosing the steps, 2 runs (2 atoms): 26 to 52 s each on 8 vCPUs (Intel Xeon).", "r²SCAN+rVV10 single point of a molecule in our DFT code, with a search for lower electronic states, 2 runs (2 atoms): 32 to 50 s each on 8 vCPUs (Intel Xeon).", "rev-vdW-DF2 single point of a molecule in our DFT code, with a search for lower electronic states, 2 runs (2 atoms): 18 to 24 s each on 8 vCPUs (Intel Xeon).", "RPBE single point of a molecule in our DFT code, with a search for lower electronic states, 2 runs (2 atoms): 9 to 10 s each on 8 vCPUs (Intel Xeon).", "HSE06-D3(BJ) single point of a molecule in our DFT code, with a search for lower electronic states, 2 runs (2 atoms): 17 to 19 s each on 8 vCPUs (Intel Xeon).", "rev-vdW-DF2 single point in our DFT code, with a search for lower electronic states, 2 runs (146 atoms): 162 to 163 s each on 16 vCPUs (AMD EPYC).", "RPBE single point in our DFT code, with a search for lower electronic states, 2 runs (146 atoms): 158 to 280 s each on 16 vCPUs (AMD EPYC).", "a run of our DFT code that needed more memory, 2 runs (144 to 146 atoms): 467 to 1,732 s each on 16 vCPUs (AMD EPYC, Intel Xeon).", "HSE06-D3(BJ) single point in our DFT code, with a search for lower electronic states (146 atoms): 847 s on 32 vCPUs (AMD EPYC).", "rev-vdW-DF2 single points on 3 structures in our DFT code, with a search for lower electronic states, 2 runs (146 atoms): 549 to 627 s each on 16 vCPUs (AMD EPYC).", "RPBE single points on 3 structures in our DFT code, with a search for lower electronic states, 2 runs (146 atoms): 426 to 476 s each on 16 vCPUs (AMD EPYC).", "HSE06-D3(BJ) single points on 3 structures in our DFT code, with a search for lower electronic states (146 atoms): 9,060 s on 32 vCPUs (Intel Xeon).", "r²SCAN+rVV10 force constants by finite differences in our DFT code, 8 runs (144 to 146 atoms): 1,023 to 3,632 s each on 16 vCPUs (AMD EPYC, Intel Xeon).", "r²SCAN+rVV10 force constants by finite differences in our DFT code, 2 runs (2 atoms): 47 to 50 s each on 8 vCPUs (Intel Xeon).", "HSE06-D3(BJ) single point in our DFT code, with a search for lower electronic states (146 atoms): 37 s on one H100.", "HSE06-D3(BJ) single points on 3 structures in our DFT code, with a search for lower electronic states (146 atoms): 103 s on one H100."]}